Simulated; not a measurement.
{"formula": "Ca3CuZn8", "space_group": "R3m", "property": "plasma frequency and Fermi velocity", "method": {"name": "r²SCAN", "program": "The DFT code and BoltzTraP2 26.3.1", "known_error": "In our tests on 28 metals, its plasma frequencies missed the measured ones by 13% in the median and were mostly too high, most of all in the magnets Fe and FeSn, at 1.7 and 2.6 times the measured."}, "notes": ["BoltzTraP2 interpolated the bands from 663 irreducible k-points. The sums over the Fermi surface are at 300 K, without spin–orbit coupling. The plasma frequency is Drude's, unscreened. All electrons are taken to have one mean free path λ, which isn't calculated. Correlations that make electrons heavier are left out."], "values": {"plasma_frequency_eV": 4.63, "rms_fermi_velocity_1e5_m_per_s": 6.19, "resistivity_times_mean_free_path_1e-16_ohm_m2": 15.1, "lowest_plasma_frequency_eV": 4.6, "highest_plasma_frequency_eV": 4.68, "resistivity_times_mean_free_path_along_best_axis_1e-16_ohm_m2": 15.1, "resistivity_times_mean_free_path_along_worst_axis_1e-16_ohm_m2": 15.2}, "structure": {"cell": {"a": 5.36, "c": 26.108}, "sites": [["Ca", "3a", 0, 0, 0], ["Ca", "3a", 0, 0, 0.1272], ["Ca", "3a", 0, 0, 0.5103], ["Cu", "3a", 0, 0, 0.6393], ["Zn", "3a", 0, 0, 0.3147], ["Zn", "3a", 0, 0, 0.8167], ["Zn", "9b", 0.1668, 0.8332, 0.9008], ["Zn", "9b", 0.1685, 0.8315, 0.3962]], "relaxed_in": "r²SCAN", "starting_structure": "a calculated one from the Alexandria database"}, "ground_state": {"method": "r²SCAN", "program": "dft", "energy_above_hull_meV_per_atom": 112, "magnetic_order": "none"}, "notes_on_the_results": {"notes": ["The plasma frequency is 4.60 eV in the ab plane and 4.68 along c, with a root mean square of 4.63. On their own k-mesh, these sums have 0.39 states per eV and atom at the Fermi level.", "The resistivity times λ is 15.2 × 10⁻¹⁶ Ω m² in the ab plane and 15.1 along c, with a harmonic mean of 15.1."]}, "run_times": {"this_property": ["r²SCAN single point with band energies (12 atoms, 242 k-points, bands at 48 k-points): 48 s on 4 vCPUs (Intel Xeon).", "r²SCAN single point with band energies, 6 runs (12 atoms, 242 k-points): from 11 s (bands at 98 k-points) to 2.1 min (bands at 663 k-points) on 16 vCPUs, summing to 4.7 min.", "BoltzTraP2, band interpolation and Boltzmann transport, 4 runs (12 atoms): from 10 s (7 bands, 48 irreducible k-points) to 17 s (7 bands, 663 irreducible k-points) on 4 vCPUs (AMD EPYC), summing to 47 s.", "Together these used 81 vCPU-minutes."]}}